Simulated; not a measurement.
{"formula": "SrMgNiF6", "space_group": "P-31c", "property": "band gap and magnetic moments under pressure", "method": {"name": "r²SCAN+U (U = 2.4 eV on Ni), from cells of slightly less and more volume with the shape and atoms relaxed, at 0 K", "program": "dft", "known_error": "In our tests of r²SCAN on nine mostly stiff crystals without moments, the gap's dE/d ln V was on average 1.0 eV from the measured one and its dE/dP 7 meV per GPa, though a soft crystal's error per GPa can be many times that, and those tests say nothing of a magnet's slopes."}, "notes": ["The remaining notes are on the crystal's structure and ground state.", "In our tests on five chlorides and bromides, the gap in r²SCAN with a U was up to 1.5 eV too narrow. We have tested no fluoride, whose gap may be several eV too narrow.", "r²SCAN+U can choose the wrong magnetic order, or give one to a crystal that really has none."], "caution": "Some of these results are doubtful; see the notes after them.", "values": {"gap_slope_with_pressure_meV_per_GPa": 9.0, "gap_slope_with_log_volume_eV": -0.68, "least_direct_gap_slope_with_log_volume_eV": -0.68, "log_moment_slope_with_log_volume": -0.01, "hydrostatic_bulk_modulus_GPa": 75.3}, "structure": {"cell": {"a": 5.235, "c": 10.438}, "sites": [["Sr", "2b", 0, 0, 0], ["Mg", "2c", "1/3", "2/3", 0.25], ["Ni", "2d", "2/3", "1/3", 0.25], ["F", "12i", 0.0034, 0.3673, 0.1447]], "relaxed_in": "r²SCAN+U (U = 2.4 eV on Ni)", "starting_structure": "a calculated one from the Alexandria database"}, "ground_state": {"method": "r²SCAN+U", "program": "dft", "energy_above_hull_meV_per_atom": 18, "band_gap_eV": 5.54, "magnetic_order": "ferromagnetic", "kind_of_order_is_decided_in_this_method": false}, "notes_on_the_results": {"notes": ["With 2% less and more volume (steps of 0.02 in ln V), and the shape and atoms relaxed, in the same magnetic order, the pressure changes by +1.57 and −1.45 GPa, which is a bulk modulus of 75.3 GPa. Each 1% of volume changes a by 0.25% and c by 0.49%.", "The r²SCAN+U gap changes by +13 meV when squeezed and by −14 meV when stretched, so dE/d ln V is −0.68 eV and dE/dP is 9.0 meV per GPa.", "The gap stays direct, so the least direct gap has nearly the same slope.", "The integral of the spin density's size, which is 0.23 μB per atom, changes by +0.02% when squeezed and by −0.02% when stretched, so d ln m/d ln V is −0.01. The net moment doesn't change.", "A slope of under 1 eV in the volume is within the method's error, so even its sign is unsure.", "The remaining notes are on the crystal's structure and ground state.", "The magnetic order is undecided, since the lowest states are too close to rank with confidence."]}, "run_times": {"this_property": ["r²SCAN+U relaxation in a fixed cell, 5 runs (18 atoms, 196 k-points, spin-polarised): from 15 s (1 step) to 22 s (4 steps) on 16 vCPUs (AMD EPYC), summing to 97 s.", "r²SCAN+U single point with band energies, 3 runs (18 atoms, 196 k-points, bands at 32 k-points, spin-polarised): 13 to 18 s each on 16 vCPUs (AMD EPYC), summing to 48 s.", "Together these used 39 vCPU-minutes."]}}